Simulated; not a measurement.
{"formula": "Ag2MnInSe4", "space_group": "I-4", "property": "lattice thermal conductivity", "of": {"temperature_K": 600}, "method": {"name": "the phonons' Boltzmann equation with three-phonon, four-phonon and isotope scattering but none by electrons or spins, and wave-like tunnelling between branches, on forces from r²SCAN+rVV10", "program": "The DFT code, phono3py 4.13 and FourPhonon 1.3, with our own scripts for the force constants", "known_error": "In our tests near 300 K, some in PBEsol, crystals that were too anharmonic for this method or had imaginary modes came out at 0.3 to 4 times the measured value."}, "notes": ["The crystal is taken as perfectly ordered, and any mixing of its elements on one kind of site, as in a solid solution, would usually lower the conductivity, and greatly if their masses differ widely.", "The forces are those of the ferromagnetic state that was calculated, at 0 K. Heat that the spins carry is left out, and so is their scattering of phonons. That scattering would lower the lattice's part, above all where the spins are disordered. In r²SCAN+rVV10 the crystal has no gap, or one of under 0.1 eV. Heat that electrons carry, which is most of a good metal's, is left out, and so is their scattering of phonons. In our test, InAs, InSb and black phosphorus, whose calculated gaps are under 0.1 eV, came within 13% of their measured conductivities. Cu, TiC and θ-TaN came within 15% of the lattice's part in published calculations that have that scattering, but W was 4 times as high. Al was about 2 to 3.5 times as high as published even without it. TiN, HfN, TaC and NbC, which were checked for their high values, were 4 to 9 times as high as published lattice parts.", "An element's sites are numbered in the order in which the structure lists them.", "The supercells' electrons are smeared by 0.2 eV, which weakens any anomaly that comes from the Fermi surface.", "Wavevectors q are in the reciprocal axes of the conventional cell.", "The remaining notes are on the crystal's structure and ground state.", "Without a U, r²SCAN+rVV10 can turn an insulating sulfide or selenide with moments into a metal, as r²SCAN did GaV₄S₈ in our tests, though most such metals had no gap in HSE06 either.", "r²SCAN+rVV10 can give a metal moments that are too large, or that the real one lacks, and can choose the wrong order."], "caution": "Some of these results are doubtful; see the notes after them.", "structure": {"cell": {"a": 6.005, "c": 11.556}, "sites": [["Ag", "2a", 0, 0, 0], ["Ag", "2c", 0, 0.5, 0.25], ["Mn", "2b", 0, 0, 0.5], ["In", "2d", 0, 0.5, 0.75], ["Se", "8g", 0.2385, 0.2404, 0.6201]], "relaxed_in": "r²SCAN+rVV10", "starting_structure": "a calculated one from the Alexandria database"}, "values": {"conductivity_W_per_m_K": null}, "ground_state": {"method": "r²SCAN+rVV10", "program": "dft", "energy_above_hull_meV_per_atom": 57, "magnetic_order": "ferromagnetic"}, "notes_on_the_results": {"notes": ["The conductivity isn't settled, since in displacements as large as thermal motion's at 600 K the cubic forces are 37.2% of the harmonic ones, and we trust force constants of the lattice at rest only up to 30%. The fitted force constants give no imaginary phonon.", "Its phonons' widths are on average 14.1% of their frequencies, where we trust this perturbation theory only up to 8%. Without four-phonon scattering, whose calculated rates are unsure once they are so high, the mean width would be 7.7%. The solution itself came to 0.46 W/(m K), as a mean over directions. That and the figures below may be far off, and count as no values. In our tests, crystals that were too anharmonic mostly came out at 0.4 to 0.9 times their measured conductivities, but CuI at 4 times. The force constants were fitted to the forces in 178 randomly displaced supercells, without the long-range forces of Born charges, which need a gap.", "By direction, the solution came to 0.47 W/(m K) in the plane of a and b, and 0.45 along c.", "The heat capacity is 1.57 MJ/(m³ K). In displacements as large as classical thermal motion's, the cubic forces are 37% of the harmonic ones. The strongest bonds set that figure, which says little of a loosely held atom. Over all the modes, most of which carry little heat, the phonons' widths are on average 14.1% of their frequencies, and would be 7.7% without four-phonon scattering. Four-phonon collisions make 48% of the scattering of those that carry the heat.", "Half of the heat is carried by phonons below 20 cm⁻¹, and nine tenths below 79, in a spectrum that reaches 243 and whose widest gap runs from 206 to 229. Half is carried by free paths of over 7.0 nm, in modes that hold 0.81% of the heat capacity. Half is carried by phonons that are faster than 1.3 km/s, and half by those that live longer than 5.5 ps. These medians follow whichever modes still carry the heat, so more scattering can raise them.", "By frequency, in steps of 10 cm⁻¹ from zero, the shares of the heat are 16, 34, 16, 7, 5, 4, 2, 5, 4 and 2%, with 4% above 100. By branch, counted from the lowest at each wavevector, the first 6 carry 33, 27, 9, 1, 7 and 2%, and the other 18 together 21%.", "These are the 8 modes with the largest shares of the heat on this mesh of 1,210 wavevectors, each with its number of equivalent wavevectors, its frequency, speed and lifetime, and their joint share: branch 2 at q = (1/11, 0, 0), ×4, 8 cm⁻¹, 1.6 km/s, 60 ps, 6.0%; branch 1 at q = (1/11, 0, 1/5), ×8, 7 cm⁻¹, 0.96 km/s, 48 ps, 3.3%; branch 3 at q = (0, 0, 1/5), ×2, 19 cm⁻¹, 3.2 km/s, 13 ps, 3.0%; branch 1 at q = (1/11, 0, 0), ×4, 8 cm⁻¹, 1.5 km/s, 34 ps, 2.9%; branch 2 at q = (1/11, 0, 1/5), ×8, 12 cm⁻¹, 1.5 km/s, 16 ps, 2.6%; branch 1 at q = (1/11, 1/11, 1/5), ×8, 10 cm⁻¹, 1.2 km/s, 28 ps, 2.4%; branch 3 at q = (1/11, 0, 0), ×4, 17 cm⁻¹, 3.3 km/s, 5.5 ps, 2.4%; branch 2 at q = (1/11, 1/11, 1/5), ×8, 11 cm⁻¹, 1.3 km/s, 21 ps, 2.2%. The modes nearest Γ also stand for the longer waves that the mesh misses, so their shares, and those of the lowest frequencies, depend on the mesh. The four-phonon rates are sampled at random, so the lifetime and share of a mode that is scattered mostly that way can be far off.", "It would be 86% higher without four-phonon scattering, the same with one isotope of each element, and the same by relaxation times, which treat every collision as resisting the flow. Tunnelling between modes gives 36% of it, or 0.17 W/(m K), which is left out of the shares of the heat above. Our own correction for the longest sound waves, which phono3py's mesh samples poorly, gives 8% of the conductivity. In grains of 100 nm, whose walls scatter every phonon, it is 0.42 W/(m K), or 91% as much. That includes 0.17 W/(m K) of tunnelling, which was calculated again with the walls' scattering added to the modes' widths. Of the heat in those grains, tunnelling aside, half is carried below 23 cm⁻¹ and nine tenths below 83, and the lowest three branches carry 64%. With tunnelling, the conductivity within such a grain is 0.42 W/(m K) along a, 0.42 along b and 0.40 along c. Tunnelling isn't calculated again for the mean values without four-phonon scattering and with one isotope of each element, but is held at 0.17 W/(m K).", "By the fitted force constants, the lowest optical mode at Γ is 30 cm⁻¹, moving the atoms mostly perpendicular to c, with 62% of its kinetic energy on Ag (31% on Ag2 and 31% on Ag1) and 32% on Se; and the lowest mode of the waves that double the cell, at q = (1/2, 0, 1/2), is 25 cm⁻¹, with 38% of its kinetic energy on Ag (31% on Ag1), 38% on Se and 18% on In. Under 40 cm⁻¹ the fit can be off by tens of cm⁻¹, and can hide a weak instability. A mode can be low because its atoms are heavy, so these shares needn't show which atom is held most loosely.", "At 600 K its phonons are strongly damped. Heat then also shifts their frequencies, which is left out, and can change the value by a third or more.", "A separate calculation of its harmonic spectrum, by frozen waves, found no imaginary mode at its own wavevectors.", "The remaining notes are on the crystal's structure and ground state.", "The Mn ions lie on a symmetry axis and, by a rough count from the net moment, may have their d level partly filled. Uniform strains that split it led to no clearly lower state, but no run started from a Jahn–Teller distortion that alternates from ion to ion. So r²SCAN+rVV10 could have missed a gap that needs such a distortion, or an order of the orbitals or charges."]}, "run_times": {"this_property": ["Drawing of randomly displaced supercells: 1 s on 4 vCPUs (AMD EPYC).", "r²SCAN+rVV10 single point, 182 runs (spin-polarised): from 20 s (24 atoms, 32 k-points) to 3.8 min (40 atoms, 24 k-points) on 16 vCPUs, summing to 3.6 h.", "phono3py and FourPhonon, phonon Boltzmann transport with three-phonon scattering and randomly sampled four-phonon processes, after a fit of force constants to given forces (8 atoms, 1,210 three-phonon q-points): 2.0 min on 16 vCPUs (AMD EPYC).", "Together these used 58 vCPU-hours."]}}